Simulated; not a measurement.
{"formula": "YF3", "space_group": "P6_3/m", "property": "point defect", "of": {"defect": "interstitial Cu"}, "method": {"name": "r²SCAN supercell at one k-point, searched from several starting structures in PBEsol, relaxed in VASP, given its energies by single points in our DFT code, corrected for its size, and set against HSE06's band edges", "program": "VASP 6.6.1 for the supercells' structures, with our DFT code for their energies, our DFT code for the band edges and the permittivity, and pydefect 0.10.1 for the correction", "known_error": "Twenty-nine levels of Ti to Cu, nearly all in tetrahedral semiconductors, were 0.2 eV from measured ones on average, but both in gaps of over 3.5 eV were 0.8 too high; formation energies were 0.5 eV off for Schottky and Frenkel pairs, nearly all in halides, and a like calculation of neutral oxygen vacancies was 0.8 eV off. All those tests but the oxygen vacancies' had VASP's energies for the supercells, and not our DFT code's. The cells weren't relaxed again in our DFT code, which would usually change the energies only slightly. A capture's relaxation and emission peak are more sensitive to that."}, "notes": ["Charges from +3 to −3 were calculated, in a supercell of 72 atoms whose images lie 10.2 Å apart. There, at one mean-value k-point, away from Γ, VASP relaxed 18 defect structures with PBEsol, and then, with r²SCAN, the best at each charge that the defect held. A relaxation stops, often at its first step in the second functional, once it is predicted to gain under 4 meV more in the first or 8 meV in the second, and that gain is counted. One that runs out of steps may have up to 50 meV left. The size correction (after Kumagai and Oba) uses a static permittivity of 6.4 to 9.0 by axis.", "Where Cu has a partly filled d or f shell, its levels are less sure, since r²SCAN misplaces such a shell.", "A charge more negative than −1 would be unusual for this defect, and isn't counted. Its last electrons may be trapped on the host's atoms beside it. Whether a charge more negative than −1 is stable isn't known, since that turns on an energy that this method can't give.", "The remaining notes are on the crystal's structure and ground state.", "The gap of a halide in r²SCAN is typically 25 to 35% too narrow, by our tests."], "caution": "Some of these results are doubtful; see the notes after them.", "values": {"host_band_gap_eV": 10.43, "stable_charges": [3, 2, 1, 0, -1], "further_charges_may_be_stable": true, "transition_levels": [{"charges": "+3/+2", "above_valence_band_eV": 1.18, "below_conduction_band_eV": 9.25}, {"charges": "+2/+1", "above_valence_band_eV": 3.94, "below_conduction_band_eV": 6.49}, {"charges": "+1/0", "above_valence_band_eV": 8.19, "below_conduction_band_eV": 2.24}, {"charges": "0/-1", "above_valence_band_eV": 8.51, "below_conduction_band_eV": 1.92}], "formation_energy_with_fermi_level_at_valence_band_top_eV": {"+3": -8.79, "+2": -7.61, "+1": -3.67, "0": 4.52, "-1": 13.03}, "formation_energy_with_fermi_level_in_mid_gap_eV": 1.55, "growth_for_these_energies": {"favours_the_defect": "most", "chemical_potentials_from_elements_at_0_K_eV": {"Cu": 0.0}, "in_equilibrium_with": ["elemental Cu"]}, "unpaired_electrons": {"+3": 2, "+2": 1, "+1": 0, "0": 1, "-1": 0}, "capture_of_a_carrier": {"charge_before": 2, "captures": "electron", "zero_phonon_line_eV": 6.49, "relaxation_energy_eV": 1.91, "mean_phonon_energy_meV": 46, "huang_rhys_factor": null, "classical_barrier_to_nonradiative_capture_eV": null, "emission_peak_if_radiative_eV": 4.58, "emission_width_at_300_K_eV": 0.83}}, "structure": {"cell": {"a": 5.872, "c": 3.576}, "sites": [["Y", "2c", "1/3", "2/3", 0.25], ["F", "6h", 0.4053, 0.0855, 0.25]], "relaxed_in": "r²SCAN", "starting_structure": "a calculated one from the Open Quantum Materials Database"}, "ground_state": {"method": "r²SCAN", "program": "our DFT code", "energy_above_hull_meV_per_atom": 18, "magnetic_order": "none"}, "notes_on_the_results": {"notes": ["Aligned by the mean electrostatic potential, HSE06's valence-band top lies 1.07 eV below r²SCAN's, and its conduction-band bottom 0.45 eV above r²SCAN's, whose gap is 8.91 eV with the supercell's settings. Unless it is said below, a deep level stays put while those edges move, so its depth changes by that edge's shift.", "The formation energies and levels are from single points in our DFT code with r²SCAN, at the same k-point, on the structures that VASP relaxed: the perfect cell's and the defect's at charges of +3, +2, +1, 0, −1, −2 and −3. The elements' energies are our DFT code's too, as the chemical potentials are. The structures, the spins, the orbitals that decide which states count and the relaxation that follows a capture are VASP's. So are r²SCAN's own gap and band edges above, and the energy by which the perfect crystal traps a carrier, which therefore compares only roughly with the energies here.", "At a charge of +1, it has 3 F at 2.04 to 2.07 Å. At a charge of 0, with one unpaired electron and 53% of the atoms' spin on one Cu, it has 3 F at 2.29 Å. At a charge of +2, with one unpaired electron and 79% of the atoms' spin on one Cu, it has 6 F at 1.96 to 2.29 Å. At a charge of +3, with two unpaired electrons and 58% of the atoms' spin on one Cu, it has 6 F at 1.94 Å. At a charge of −1, it has 9 F at 2.50 to 2.96 Å.", "At a charge of +2 the defect can capture an electron from the conduction-band bottom, which frees 6.49 eV. The atoms then move, by 7.9 amu^½ Å in mass-weighted distance, and give 1.91 eV to phonons, so the emission peaks at 4.58 eV. Of that relaxation, 0.52 eV is the correction for the cell's size, mostly for the ions' polarisation beyond it. The motion and its forces are only those within the cell. By the forces that set off that motion, the phonons' mean energy is 46 meV. That makes the band 0.70 eV wide at half its height in the cold, and 0.83 eV at 300 K. The classical barrier to capture and the Huang–Rhys factor are too sensitive to the small forces that were left on the initial structure to be given. Any error in HSE06's gap passes into these energies. Stiff modes rule the phonons' mean energy, so a Huang–Rhys factor made from it would be a lower bound. This isn't the light of a transition within Cu's own d or f shells, which wasn't calculated. The electron is taken from its band's edge, though by this method it first traps itself in this crystal, by 0.99 eV, which would lower the zero-phonon line by as much. In our tests in GaN, this method's emission peaks were 0.15 to 0.9 eV too low.", "These numbers aren't settled, and are only for information. With the Fermi level at the valence-band top, the formation energy came out at 22.77 eV at a charge of −2 and 32.80 eV at −3. Counted from the valence-band top, the runs put the level (−1/−2) at 9.75 eV and the level (−2/−3) at 10.02 eV.", "With the Fermi level less than 3.81 eV above the valence-band top its energy is below zero, so it would form until it had pushed the Fermi level back.", "The size correction reaches 2.6 eV, so the energy at a charge of +3 is less sure. By this method, the last hole at a charge of +3 is bound hardly more deeply, if at all, than one that traps itself in the perfect crystal, which gains 1.77 eV with its self-interaction avoided. So it may belong or pass to the host, and that charge may not be stable. No charge more positive than +3 was calculated, though it may reach one, so a level may be missing, and the formation energy too high. Each charge's spin was chosen at a k-point that splits degenerate levels, and in PBEsol unless another came close there, so a higher one may be the true one. Only its likeliest places were calculated, so a lower one may have been missed. Only the nearest neighbours are listed, so longer bonds may be left out. HSE06 often makes so wide a gap too narrow, by a few tenths of an eV or, in the widest, by over 2 eV, so levels may lie further from one edge or both than is given, and one just inside the true gap may be missed. The edges' error also passes into the formation energies of charged states, and of those with a shallow or localised carrier.", "The remaining notes are on the crystal's structure and ground state.", "The crystal lies 18 meV per atom above another structure of this formula, a measured one (COD 4124705) in space group Pnma."]}, "run_times": {"this_property": ["Our DFT code, r²SCAN single point (8 atoms, 112 k-points): 5 s on 4 vCPUs (AMD EPYC).", "Our DFT code, HSE06 single point with band energies (8 atoms, 96 k-points, bands at 1 k-point): 14 s on 16 vCPUs (AMD EPYC).", "Our DFT code, r²SCAN single point with band energies (8 atoms, 200 k-points, bands at 4 k-points): 6 s on 4 vCPUs (AMD EPYC).", "Our DFT code, r²SCAN DFPT Γ-point phonons, permittivity and Born charges with their ground state (8 atoms, 112 k-points, further k-points of its own for the field's response): 13 s on 16 vCPUs (AMD EPYC).", "pydefect, finite-size charge corrections, 24 runs: 2 to 3 s each on 4 vCPUs, summing to 62 s.", "Our DFT code, r²SCAN single point, 8 runs (1 k-point): from 23 s (73 atoms, charged cell) to 51 s (73 atoms, spin-polarised, charged cell) on 4 vCPUs (Intel Xeon), summing to 4.8 min.", "Its runs, timed or not, include those on the perfect crystal, and any on an element, but not those behind its hull of competing phases."]}}